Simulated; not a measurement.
{"formula": "Gd2Mo4O15", "space_group": "P-1", "property": "vacancy", "of": {"defect": "Gd vacancy", "charge": 0}, "method": {"name": "r²SCAN supercell, relaxed in a fixed cell", "program": "dft", "known_error": "In 25 pure metals the vacancy's energy was 0.3 eV from the measured one on average and up to 1.1 eV off, and five vacancies other than O's in compounds with a gap were 0.2 to 1.1 eV too low; no alloy or metallic compound was checked, and of magnetic compounds only two oxides, whose O vacancies were 0.3 and 0.9 eV too high."}, "notes": ["Only the neutral defect was calculated, though in a crystal with a gap a charged one may cost less.", "An element's sites are numbered in the order in which the structure lists them.", "The remaining notes are on the crystal's structure and ground state.", "The gap in r²SCAN is typically 20 to 30% too narrow, by our tests.", "r²SCAN can choose the wrong magnetic order, or give one to a crystal that really has none."], "caution": "The crystal's structure or ground state is in some doubt; see the notes after the results.", "structure": {"cell": {"a": 9.344, "b": 10.924, "c": 11.472, "alpha": 104.42, "beta": 109.26, "gamma": 108.98}, "sites": [["Gd", "2i", 0.2142, 0.5561, 0.5894], ["Gd", "2i", 0.2355, 0.7239, 0.1754], ["Gd", "2i", 0.3358, 0.1598, 0.7981], ["Mo", "2i", 0.0664, 0.3687, 0.2023], ["Mo", "2i", 0.0859, 0.8115, 0.4473], ["Mo", "2i", 0.0885, 0.032, 0.1818], ["Mo", "2i", 0.2666, 0.4823, 0.9188], ["Mo", "2i", 0.4153, 0.2771, 0.5187], ["Mo", "2i", 0.4765, 0.0654, 0.1337], ["O", "1a", 0, 0, 0], ["O", "2i", 0.0301, 0.4349, 0.3419], ["O", "2i", 0.0339, 0.6594, 0.4881], ["O", "2i", 0.0529, 0.4204, 0.8865], ["O", "2i", 0.0954, 0.0049, 0.8013], ["O", "2i", 0.1034, 0.1993, 0.666], ["O", "2i", 0.1085, 0.8783, 0.1671], ["O", "2i", 0.1199, 0.7132, 0.9491], ["O", "2i", 0.1485, 0.2452, 0.2251], ["O", "2i", 0.1892, 0.9655, 0.5939], ["O", "2i", 0.2197, 0.51, 0.1984], ["O", "2i", 0.2271, 0.8078, 0.3774], ["O", "2i", 0.2453, 0.1178, 0.3807], ["O", "2i", 0.2896, 0.5169, 0.7825], ["O", "2i", 0.3259, 0.1103, 0.1653], ["O", "2i", 0.3344, 0.3545, 0.9448], ["O", "2i", 0.3324, 0.786, 0.7524], ["O", "2i", 0.3409, 0.4035, 0.5474], ["O", "2i", 0.3836, 0.6447, 0.0655], ["O", "2i", 0.4156, 0.0596, 0.9602], ["O", "2i", 0.4159, 0.6649, 0.5213], ["O", "2i", 0.4535, 0.9268, 0.198], ["O", "2i", 0.4739, 0.2353, 0.6619]], "relaxed_in": "r²SCAN", "starting_structure": "a measured one from the Crystallography Open Database"}, "values": {"formation_energy_with_its_atom_put_in_its_element_eV": null, "element_as": null, "change_of_net_moment_muB": null}, "ground_state": {"method": "r²SCAN", "program": "dft", "energy_above_hull_meV_per_atom": 0, "magnetic_order": "antiferromagnetic", "kind_of_order_is_decided_in_this_method": false}, "notes_on_the_results": {"notes": ["Its energy isn't settled. Of the 89 atoms over 5.0 Å away, it moves 3 by more than the 0.5 Å that is allowed. The largest such move is O's 1.10 Å, so the supercell may be too small for it, or the crystal unstable. In a supercell of 126 atoms that repeats every 11.8 Å, the calculation gave 14.29 eV for the vacancy on Gd2, against ferromagnetic hcp Gd (space group P6_3/mmc). The cell's net moment changed by 6.00 μB. A lone vacancy's energy in this crystal may be very different, so nothing here counts as a value. A learned potential (PET-OMat) gave DFT its first guess. Eight further starting structures for DFT, on two of the sites, had a new bond between two of the vacancy's anions. Those gave no clearly lower form.", "The remaining notes are on the crystal's structure and ground state.", "The magnetic order is undecided, since the lowest states are too close to rank with confidence."]}, "run_times": {"this_property": ["The learned potential PET-OMat, relaxations of a supercell with a vacancy (125 atoms, 3 defect positions): 15 min on 16 vCPUs (AMD EPYC).", "r²SCAN relaxation in a fixed cell, 17 runs (4 k-points, spin-polarised): from 4.4 min (125 atoms, 12 steps) to 10 min (125 atoms, 28 steps) on 16 vCPUs (AMD EPYC), summing to 2.0 h.", "r²SCAN single point, 8 runs (spin-polarised): from 50 s (63 atoms, 8 k-points) to 4.1 min (125 atoms, 12 k-points) on 16 vCPUs (AMD EPYC), summing to 19 min.", "Together these used 41 vCPU-hours.", "Its runs, timed or not, include those on the perfect crystal, but not any shared ones behind its element's energy."]}}